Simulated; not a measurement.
{"formula": "CaCuSF", "space_group": "P4/nmm", "property": "infrared spectrum", "method": {"name": "r²SCAN, from the harmonic vibrations at Γ and the Born charges", "program": "dft", "known_error": "In our tests of r²SCAN on 200 measured infrared and Raman lines of 41 crystals, half of the frequencies were within 1.6% and nine in ten within 7%, soft ones worst, but no intensity was compared with a measurement."}, "notes": ["By symmetry, the optical modes are 2A1g + 2B1g + 4Eg, seen in Raman spectra alone; and 3A2u + 3Eu, seen in infrared spectra alone.", "Only a few kinds of bond are examined in naming a mode's motion, so it may also stretch others.", "The lines are at their harmonic, transverse frequencies. Stability away from Γ wasn't calculated. Intensities are areas, averaged over directions and for a mole of the formula as it's written. A relative one has the largest as 100, and is null where symmetry forbids the line. Brackets give the direction of the field that is absorbed. Only the main shares of the kinetic energy are given.", "The remaining notes are on the crystal's structure and ground state.", "r²SCAN puts Cu's and Ag's filled d levels too high, so such a compound's gap is typically 0.6 to 1.1 eV too narrow, and can close."], "caution": "Some of these results are doubtful; see the notes after them.", "structure": {"origin_choice": 2, "cell": {"a": 3.784, "c": 8.382}, "sites": [["Ca", "2c", 0.25, 0.25, 0.3402], ["Cu", "2a", 0.75, 0.25, 0], ["S", "2c", 0.25, 0.25, 0.8247], ["F", "2b", 0.75, 0.25, 0.5]], "relaxed_in": "r²SCAN", "starting_structure": "a calculated one, made by putting other elements into a structure from the Materials Project or the Crystallography Open Database and relaxing it with the learned potential PET-OMat"}, "values": {"infrared_active_lines": 6, "strongest_line_cm-1": 268, "its_intensity_km_per_mol": 443, "total_intensity_km_per_mol": 1381, "highest_polar_longitudinal_frequency_cm-1": 453, "lines": [{"frequency_cm-1": 72, "symmetry": "Eu (⊥ c)", "relative_intensity": 0, "raman_active": false, "kinetic_energy": "Cu 54%, Ca 29%, F 15%"}, {"frequency_cm-1": 90, "symmetry": "B1g", "relative_intensity": null, "raman_active": true, "kinetic_energy": "Cu 100%", "motion": "stretches Cu–S"}, {"frequency_cm-1": 103, "symmetry": "Eg", "relative_intensity": null, "raman_active": true, "kinetic_energy": "Cu 82%, S 16%"}, {"frequency_cm-1": 131, "symmetry": "A2u (∥ c)", "relative_intensity": 1, "raman_active": false, "kinetic_energy": "Cu 49%, Ca 37%"}, {"frequency_cm-1": 158, "symmetry": "Eu (⊥ c)", "relative_intensity": 87, "raman_active": false, "kinetic_energy": "S 78%", "motion": "stretches Cu–S"}, {"frequency_cm-1": 163, "symmetry": "Eg", "relative_intensity": null, "raman_active": true, "kinetic_energy": "Ca 87%"}, {"frequency_cm-1": 197, "symmetry": "A2u (∥ c)", "relative_intensity": 61, "raman_active": false, "kinetic_energy": "S 66%, Ca 22%", "motion": "stretches Cu–S"}, {"frequency_cm-1": 231, "symmetry": "Eg", "relative_intensity": null, "raman_active": true, "kinetic_energy": "S 80%", "motion": "stretches Cu–S"}, {"frequency_cm-1": 248, "symmetry": "B1g", "relative_intensity": null, "raman_active": true, "kinetic_energy": "F 100%", "motion": "stretches Ca–F"}, {"frequency_cm-1": 255, "symmetry": "A1g", "relative_intensity": null, "raman_active": true, "kinetic_energy": "Ca 58%, S 42%"}, {"frequency_cm-1": 268, "symmetry": "Eu (⊥ c)", "relative_intensity": 100, "raman_active": false, "kinetic_energy": "F 67%, Ca 33%", "motion": "stretches Ca–F"}, {"frequency_cm-1": 312, "symmetry": "A1g", "relative_intensity": null, "raman_active": true, "kinetic_energy": "S 58%, Ca 42%", "motion": "stretches Cu–S"}, {"frequency_cm-1": 349, "symmetry": "A2u (∥ c)", "relative_intensity": 63, "raman_active": false, "kinetic_energy": "F 70%, Ca 15%", "motion": "stretches Ca–F"}, {"frequency_cm-1": 362, "symmetry": "Eg", "relative_intensity": null, "raman_active": true, "kinetic_energy": "F 95%", "motion": "stretches Ca–F"}]}, "ground_state": {"method": "r²SCAN", "program": "dft", "energy_above_hull_meV_per_atom": 3, "magnetic_order": "none"}, "notes_on_the_results": {"notes": ["The second strongest line, at 158 cm⁻¹, is 87% as strong as the strongest, so a small error could make them change places.", "The Born charges, as means over directions and each element's atoms, are 2.81 for Ca, 0.70 for Cu, −1.90 for S and −1.61 for F. A line's dipole needn't follow from the mean Born charges, since their principal values run from 0.34 to 0.89 for Cu, from −2.21 to −1.30 for S and from −2.22 to −1.30 for F."]}, "run_times": {"this_property": ["r²SCAN DFPT Γ-point phonons, permittivity and Born charges with their ground state (8 atoms, 128 k-points, further k-points of its own for the field's response): 27 s on 16 vCPUs (AMD EPYC)."]}}